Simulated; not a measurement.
{"formula": "Y", "space_group": "P6_3/mmc", "property": "orbital make-up of the electronic states", "method": {"name": "r²SCAN, with Löwdin's projections of the states", "program": "our DFT code", "known_error": "In our tests on 61 crystals, our DFT code and VASP agreed within 0.05 eV on a centre and 1 point on a share nine times in ten, but another choice of orbitals often changes a share by 10 to 60% of itself, and typically moves a centre by 0.1 eV, or by 0.3 for an early metal's d and 0.7 for a metal's p."}, "notes": ["Our DFT code projects the states on free atoms' orbitals, made orthogonal by Löwdin's method, and our own script averages over energy, so counts and shares are approximate.", "A shell's centre is the mean energy of the middle 80% of its filled states, over all its element's atoms, and its marks are the means around their 10% and 90% points. Its count includes its share of the bonds, so a formally empty shell has one too.", "Energies are from the Fermi level, and states are counted down to −17 eV. A shell may have gaps between its marks, so its centre is a mean and needn't be a level. Weight in a distant band can pull a mark far out, and the centre too.", "Densities of states are of both spins, and are converged to about 5%, except beside narrow peaks and in dips. Those at the Fermi level are averaged over about 0.1 eV, so beside a steep edge they take in its tail.", "The rest of the states lies in shells that aren't named, such as most elements' outer s, or in no orbital, as between the atoms. Most metals' empty p shells aren't projected on, so their neighbours' counts and shares take in part of that weight.", "The d shell of Y is wide enough to take in part of the neighbours' states, so its weight in the filled states and at the Fermi level can be too high.", "The remaining notes are on the crystal's structure and ground state.", "r²SCAN can give a metal moments that are too large, or that the real one lacks, and can choose the wrong order."], "caution": "The crystal's structure or ground state is in some doubt; see the notes after the results.", "values": {"filled_shells": {"Y 4d": {"electrons_per_atom": 2.0, "centre_eV": -0.98, "lower_mark_eV": -2.1, "upper_mark_eV": -0.3}}, "states_at_the_fermi_level_per_eV_per_atom": 0.86, "mean_states_per_eV_per_atom_in_ranges_from_the_fermi_level": {"−1.5 to 0 eV": 1.22, "−0.3 to 0 eV": 0.86, "0 to 0.3 eV": 0.84, "0 to 1.5 eV": 1.52}, "shares_at_the_fermi_level_percent": {"Y 4d": 87, "the rest": 13}, "states_at_the_fermi_level_per_eV_per_atom_of_its_element": {"Y 4d": 0.75}}, "structure": {"cell": {"a": 3.641, "c": 5.879}, "sites": [["Y", "2c", "1/3", "2/3", 0.25]], "relaxed_in": "r²SCAN", "starting_structure": "a measured one from the Crystallography Open Database"}, "ground_state": {"method": "r²SCAN", "program": "our DFT code", "energy_above_hull_meV_per_atom": 0, "magnetic_order": "ferromagnetic"}, "notes_on_the_results": {"notes": ["Within 1.5 eV of the Fermi level the density of states, per eV and atom and averaged over about 0.1 eV, is highest (2.23) at +1.45 eV. Within 1.5 eV of the Fermi level it is lowest (0.82) at +0.15 eV.", "The remaining notes are on the crystal's structure and ground state.", "Learned potentials relaxed some other structures of this formula and put them higher, and DFT didn't calculate them, so one may still be lower."]}, "run_times": {"this_property": ["Our DFT code, r²SCAN single point with density of states (2 atoms, 726 k-points, 4,851-point k-mesh for the density of states, spin-polarised): 10 s on 4 vCPUs (AMD EPYC)."]}}